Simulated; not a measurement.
{"formula": "Rb2RaU2O7", "space_group": "I4/mmm", "property": "refractive index and optical absorption", "method": {"name": "r²SCAN+U by independent particles, moved to HSE06's gap, without excitons, local fields, phonons or spin–orbit coupling", "program": "dft", "known_error": "We have no test on magnets, and in our tests on 54 other crystals with direct gaps over 1.2 eV, it missed the refractive index measured below the gap by 3% on average."}, "notes": ["In a magnet one shift for all transitions is crude, and those within an ion's own shell, which colour many such crystals, are missing. With uranium, spin–orbit coupling could lower the edge by anything from almost nothing to about 1.2 eV, and no value from this spectrum is corrected for that. If p, d or f levels of uranium form a band edge, spin–orbit coupling mixes them, which can brighten a weak or forbidden transition, though not one that parity forbids, and can shrink the spread between polarisations. r²SCAN+U misplaces the f levels of uranium, so the transitions from or to them are unreliable.", "Spin–orbit coupling, which is left out, splits a partly filled f shell, and may change the gap and this spectrum markedly.", "The onsets share the error of HSE06's gap. We have no test on such magnets, and in our tests on four magnetic dioxides of actinides HSE06 missed the measured gap by 0.3 eV on average.", "The remaining notes are on the crystal's structure and ground state.", "Nearly all the compounds of Ra from which the hull is built are copies of like elements' compounds, so a missing competing phase is likelier than usual.", "The ground state's moments on uranium are the spins alone, without the orbital moments that spin–orbit coupling brings. The real moments on uranium, and their order, may be quite different, or they may vanish.", "In our tests on UO₂, CeO₂ and CeF₃, the gap in r²SCAN+U was about 1 to 3 eV too narrow (against the measured gaps in Chen and Kaltsoyannis, J. Phys. Chem. C 126, 11426, 2022; Lukens et al., Chemical Science, 2023; and Itoh et al., Journal of Luminescence, 2009).", "With spin–orbit coupling a gap in r²SCAN+U is usually too narrow, so it needn't be nearer the real one than the gap without.", "r²SCAN+U can choose the wrong magnetic order, or give one to a crystal that really has none."], "caution": "Some of these results are doubtful; see the notes after them.", "values": {"refractive_index_at_long_wavelengths": 1.92, "electronic_permittivity": 3.68, "refractive_index_at_589_nm": 1.96, "refractive_index_at_589_nm_by_polarisation": {"across c": 1.94, "along c": 1.99}, "birefringence_at_long_wavelengths": 0.05, "birefringence_at_589_nm": 0.049, "abbe_number": 33, "onset_of_direct_absorption_at_1_per_μm_eV": 4.95, "onset_above_band_gap_eV": 1.19, "onset_of_direct_absorption_at_10_per_μm_eV": 5.39, "direct_absorption_at_589_nm_per_μm": 0, "efficiency_of_an_ideal_solar_cell_0.5_μm_thick_by_direct_absorption_percent": 0.1}, "structure": {"cell": {"a": 4.405, "c": 22.892}, "sites": [["Rb", "4e", 0, 0, 0.1926], ["Ra", "2a", 0, 0, 0], ["U", "4e", 0, 0, 0.4029], ["O", "2b", 0, 0, 0.5], ["O", "4e", 0, 0, 0.3168], ["O", "8g", 0, 0.5, 0.0891]], "relaxed_in": "r²SCAN+U (U = 1 eV on uranium)", "starting_structure": "a guess, made by putting other elements into another crystal's structure, with its cell estimated from like compounds, by learned potentials and a fit to DFT's volumes"}, "ground_state": {"method": "r²SCAN+U", "program": "dft", "energy_above_hull_meV_per_atom": 0, "magnetic_order": "antiferromagnetic"}, "notes_on_the_results": {"notes": ["Every transition is moved up by 1.32 eV, which makes the least direct gap 3.78 eV, as in HSE06. The band gap in HSE06 is 3.76 eV, and without phonons nothing is absorbed between the two.", "The transition across r²SCAN+U's least direct gap is forbidden or nearly so: its Kane energy 2|p|²/m is under 0.01 eV. The first transition at that point whose mean Kane energy is 1 eV or more lies 1.62 eV higher.", "Direct absorption that is under 1 per μm, but can still matter in a thick piece, begins at the least direct gap of 3.78 eV.", "Some polarisation reaches 1 per μm at 4.18 eV, but from 4.20 to 4.91 eV none does, and only at 5.30 eV do they all. By axis, it is first reached at 4.18 eV across c and 5.30 eV along c. In between, the strongest absorption falls back to 0.09 per μm, at 4.30 eV.", "Up to 11 eV, the mean ε₂, smoothed by 0.1 eV, has peaks of 4.2 at 5.9 eV, 4.1 at 8.1 eV and 4.1 at 10.0 eV.", "A weaker band lies below the main absorption, and the onset at 1 per μm may be either's."]}, "run_times": {"this_property": ["HSE06 single point with band energies, 2 runs (24 atoms, 15 k-points, bands at 2 k-points, spin-polarised): 4.0 to 5.2 min each on 32 vCPUs (Intel Xeon).", "PBEsol+U single point, 2 runs (24 atoms, 9 k-points, spin-polarised): 40 s each on 4 vCPUs (Intel Xeon).", "PBEsol+U search for the lowest filling of the orbitals (24 atoms, 9 k-points, spin-polarised, light settings): 36 s on 4 vCPUs (Intel Xeon).", "r²SCAN+U single point with independent-particle optics, 2 runs (24 atoms, 100 k-points, spin-polarised): 61 s (1 k-point for the optics, 96 empty bands) and 41 min (146 empty bands, k·p interpolation between the k-points) on 16 vCPUs (Intel Xeon).", "Together these used 16 vCPU-hours."]}}